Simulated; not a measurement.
{"formula": "Ba3P14", "space_group": "P2_1/c", "property": "band gap under pressure", "method": {"name": "r²SCAN, from cells of slightly less and more volume with the shape and atoms relaxed, at 0 K", "program": "dft", "known_error": "In our tests of r²SCAN on nine mostly stiff crystals without moments, the gap's dE/d ln V was on average 1.0 eV from the measured one and its dE/dP 7 meV per GPa, though a soft crystal's error per GPa can be many times that."}, "notes": ["The remaining notes are on the crystal's structure and ground state.", "The gap in r²SCAN is typically 20 to 30% too narrow, by our tests."], "structure": {"cell": {"a": 6.563, "b": 13.136, "c": 12.097, "beta": 122.28}, "sites": [["Ba", "2a", 0, 0, 0], ["Ba", "4e", 0.1783, 0.1518, 0.3841], ["P", "4e", 0.0534, 0.1512, 0.6494], ["P", "4e", 0.263, 0.2247, 0.1431], ["P", "4e", 0.2807, 0.011, 0.686], ["P", "4e", 0.296, 0.0864, 0.8557], ["P", "4e", 0.3732, 0.7141, 0.7258], ["P", "4e", 0.3884, 0.6815, 0.5525], ["P", "4e", 0.4083, 0.5632, 0.8142]], "relaxed_in": "r²SCAN", "starting_structure": "a measured one from the Crystallography Open Database"}, "values": {"gap_slope_with_pressure_meV_per_GPa": -68.8, "gap_slope_with_log_volume_eV": 1.53, "least_direct_gap_slope_with_log_volume_eV": 1.92, "hydrostatic_bulk_modulus_GPa": 22.3}, "ground_state": {"method": "r²SCAN", "program": "dft", "energy_above_hull_meV_per_atom": 0, "band_gap_eV": 2.0, "magnetic_order": "none"}, "notes_on_the_results": {"notes": ["With 2% less and more volume (steps of 0.02 in ln V), and the shape and atoms relaxed, the pressure changes by +0.47 and −0.43 GPa, which is a bulk modulus of 22.3 GPa. Each 1% of volume changes a by 0.17%, b by 0.30% and c by 0.45%, and the angles too.", "The r²SCAN gap changes by −31 meV when squeezed and by +31 meV when stretched, so dE/d ln V is 1.53 eV and dE/dP is −68.8 meV per GPa.", "The least direct gap changes by −39 meV when squeezed and by +38 meV when stretched, so its dE/d ln V is 1.92 eV and its dE/dP is −86.3 meV per GPa."]}, "run_times": {"this_property": ["r²SCAN relaxation in a fixed cell, 9 runs (34 atoms, 54 k-points): from 32 s (4 steps) to 63 s (7 steps) on 16 vCPUs (AMD EPYC), summing to 6.3 min.", "r²SCAN single point with band energies, 3 runs (34 atoms, 12 k-points, bands at 26 k-points): 15 to 22 s each on 16 vCPUs (AMD EPYC), summing to 56 s.", "Together these used 1.9 vCPU-hours."]}}